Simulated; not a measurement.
{"formula": "Zr3PdAl3Si2", "space_group": "P-62m", "property": "magnetic moments under pressure", "method": {"name": "r²SCAN, from cells of slightly less and more volume with the shape and atoms relaxed, at 0 K", "program": "dft", "known_error": "In our tests of r²SCAN on three strongly magnetic metals, the net moment's fall with pressure was within 12% of the measured one in two of them, but three times too small in YFe₂, and in 29 crystals whose d ln m/d ln V was 1 or more, another meta-GGA found no magnetic order in half, and typically differed by a factor of two in the rest."}, "caution": "The crystal's structure or ground state is in some doubt; see the notes after the results.", "values": {"log_moment_slope_with_log_volume": null, "hydrostatic_bulk_modulus_GPa": null}, "structure": {"cell": {"a": 6.715, "c": 3.909}, "sites": [["Zr", "3f", 0.4213, 0, 0], ["Pd", "1a", 0, 0, 0], ["Al", "3g", 0.7541, 0, 0.5], ["Si", "2d", "1/3", "2/3", 0.5]], "relaxed_in": "r²SCAN", "starting_structure": "a calculated one from the Alexandria database"}, "ground_state": {"method": "r²SCAN", "program": "dft", "energy_above_hull_meV_per_atom": 76, "magnetic_order": "ferromagnetic", "kind_of_order_is_decided_in_this_method": false}, "notes_on_the_results": {"notes": ["Under pressure the cell's shape doesn't follow smoothly, so the numbers that follow may be far off, and don't count as results. With 2% less and more volume (steps of 0.02 in ln V), and the shape and atoms relaxed, in the same magnetic order, the pressure changes by +2.80 and −2.69 GPa, which is a bulk modulus of 137 GPa. Each 1% of volume changes a by 0.43% and c by 0.15%. The moments are lost when squeezed, so no slope is given. From the squeezed cell to the stretched one, the integral of the spin density's size is 0.000, 0.062 and 0.078 μB per atom.", "The remaining notes are on the crystal's structure and ground state.", "The magnetic order is undecided, since the lowest states are too close to rank with confidence. DFT often gives a metal weak moments that the real one lacks, so this one's may not be real."]}, "run_times": {"this_property": ["r²SCAN relaxation in a fixed cell, 9 runs (9 atoms, 832 k-points, spin-polarised): from 39 s (3 steps) to 1.9 min (6 steps) on 16 vCPUs (Intel Xeon), summing to 10 min."]}}